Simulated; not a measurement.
{"formula": "ErPtF7", "space_group": "P2_1/c", "property": "refractive index and optical absorption", "method": {"name": "r²SCAN by independent particles, moved to HSE06's gap, without excitons, local fields, phonons or spin–orbit coupling", "program": "our DFT code"}, "notes": ["If p, d or f levels of Pt form a band edge, spin–orbit coupling mixes them, which can brighten a weak or forbidden transition, though not one that parity forbids. The 4f electrons of Er are held in the core, so every transition from or to them is missing, and the real crystal can absorb light below these onsets.", "If this gap lies between the filled and the empty d levels of Pt, excitations within that shell can absorb light far below it.", "The onsets share the error of HSE06's gap. We have no test on such crystals, and in our tests on nine compounds of Pd, Pt or Ir without moments, none an oxide, fluoride or chloride, HSE06 missed the measured gap by 0.3 eV on average, either way.", "The remaining notes are on the crystal's structure and ground state.", "Er is calculated as trivalent, with its 4f electrons held in the core, so their moment and levels are left out. Its PAW file is pslibrary's, regenerated with an added f projector that was set by agreement with VASP.", "The gap in r²SCAN is usually too narrow, but the 4f levels that are left out, above all Pr's and Tb's, can really lie inside a wide gap, and make the real one narrower still.", "With spin–orbit coupling a gap in r²SCAN is usually too narrow, so it needn't be nearer the real one than the gap without.", "The ground state's values with spin–orbit coupling are our DFT code's without it, plus the changes that VASP finds in r²SCAN, since our DFT code can't add it with our PAW files that hold 4f electrons in the core."], "caution": "Some of these results are doubtful; see the notes after them.", "values": {"refractive_index_at_long_wavelengths": 1.63, "electronic_permittivity": 2.65, "refractive_index_at_589_nm": 1.65, "refractive_index_at_589_nm_by_polarisation": {"along b": 1.64, "nearly perpendicular to the ab plane": 1.64, "at 10° from a": 1.65}, "birefringence_at_long_wavelengths": 0.011, "birefringence_at_589_nm": 0.012, "abbe_number": 48, "onset_of_direct_absorption_at_1_per_μm_eV": 4.79, "onset_above_band_gap_eV": 0.19, "onset_of_direct_absorption_at_10_per_μm_eV": 5.11, "direct_absorption_at_589_nm_per_μm": 0, "efficiency_of_an_ideal_solar_cell_0.5_μm_thick_by_direct_absorption_percent": 0.0}, "structure": {"cell": {"a": 8.696, "b": 5.405, "c": 11.763, "beta": 117.58}, "sites": [["Er", "4e", 0.186, 0.2389, 0.2641], ["Pt", "4e", 0.2714, 0.7417, 0.0424], ["F", "4e", 0.0208, 0.7464, 0.9488], ["F", "4e", 0.0333, 0.5923, 0.7318], ["F", "4e", 0.2547, 0.5528, 0.1764], ["F", "4e", 0.2742, 0.0642, 0.4567], ["F", "4e", 0.2765, 0.0387, 0.1361], ["F", "4e", 0.2944, 0.563, 0.4131], ["F", "4e", 0.4779, 0.2246, 0.3598]], "relaxed_in": "r²SCAN", "starting_structure": "a calculated one from the Materials Project"}, "ground_state": {"method": "r²SCAN", "program": "our DFT code", "energy_above_hull_meV_per_atom": 0, "magnetic_order_without_4f_moments": "none"}, "notes_on_the_results": {"notes": ["Every transition is moved up by 1.69 eV, which makes the least direct gap 4.61 eV, as in HSE06. That is also its band gap, to within 0.02 eV.", "The transition across r²SCAN's least direct gap, at Γ, is forbidden or nearly so: its Kane energy 2|p|²/m is under 0.01 eV. No transition at that point up to 3.0 eV higher has a mean Kane energy of 1 eV.", "The polarisations' onsets lie close together: their spread, from where one reaches 1 per μm to where all do, is 0.06 eV.", "Up to 12 eV, the mean ε₂, smoothed, has peaks of 0.59 at 5.1 eV, 2.5 at 8.1 eV and 7.2 at 9.2 eV.", "Spin–orbit coupling, which is left out, narrows the least direct gap by an estimated 0.19 eV, and may move the onsets by as much.", "The remaining notes are on the crystal's structure and ground state.", "The ground state's band edges weren't searched for again with spin–orbit coupling, so its gap with that may be too wide."], "on_the_method": {"known_error": "We have no test with 4f electrons held in the core, and in our tests on 54 other crystals with direct gaps over 1.2 eV, it missed the refractive index measured below the gap by 3% on average."}}, "run_times": {"this_property": ["Our DFT code, HSE06 single point with band energies (36 atoms, 30 k-points, bands at 9 k-points): 7.1 min on 32 vCPUs (AMD EPYC).", "Our DFT code, r²SCAN single point with independent-particle optics, 2 runs (36 atoms, 36 k-points): 23 s (1 k-point for the optics, 96 empty bands) and 5.6 min (146 empty bands) on 16 vCPUs (AMD EPYC).", "Together these used 5.4 vCPU-hours."]}}